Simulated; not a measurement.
{"step": "cyclo[CH(SiI2)CHCHCHCH]* → cyclo[CH(SiI)CHCHCHCH]* + I*", "face": "C54-TiSi₂(111)", "about": "Part of a network of reactions for the thermal atomic layer deposition of TiSi2 on itself. The slab was cut from the crystal at rev-vdW-DF2's lattice (a = 4.805, b = 8.267, c = 8.541 Å), and is 6.9 Å thick, with its lowest 42% of atoms held and Si outermost. In rev-vdW-DF2 it had the lowest surface energy of 26 endings of 9 low-index faces that aren't polar, each in its smallest cell, at chemical potentials midway between those of the film's equilibria with its two neighbouring solids. In rev-vdW-DF2's tests of this slab with Cl, CO and an adatom, a finer k-mesh than the energies' moved an energy of adsorption by up to 0.01 eV (1.1%), a wider cell (where the site was the same) by 0.006 eV (0.5%), and more held layers by 0.04 eV (3.5%), where the percentages are of those energies' mean size. The film is taken to be this form of the crystal, though it may grow in another, or be amorphous.", "method": "Plane-wave PAW DFT in our DFT code. rev-vdW-DF2 made the structures and vibrations, from starts that learned potentials proposed, and r²SCAN+rVV10, optB88-vdW and RPBE are single points on those structures. optB88-vdW is close kin to rev-vdW-DF2, so their agreement shows little, and RPBE has no dispersion, so it binds large fragments too weakly. A star marks what is adsorbed. Each fragment is alone in its cell on a clean face, where a film that grows is crowded and rough. Energies are electronic, with no zero-point energy unless they say so. The slab is Ti24Si48, with its lowest 30 atoms held, in a cell of 1.36 nm² by 25 Å, with a dipole correction. Its k-mesh is 2×2 shifted for structures and 3×3 for energies, which are extrapolated from a Gaussian smearing of 0.2 eV. Each energy had a search for lower electronic states. rev-vdW-DF2's also tested for a magnet, and the other methods have spin only where it found one. Wavenumbers are with the slab held still, so by the reduced mass the stretch of a bond to one of its atoms is too low, by up to about half where that atom is much the lighter. Reactants and products are each at their lowest found, and apart, from runs that aren't among those timed here. Atoms count as bonded within 1.22 times the sum of their covalent radii plus 0.1 Å, and hollows of different stacking aren't told apart.", "search": "The learned potential PET-MAD began 18 scans and 40 guesses with the bonds half made, and refined the lowest, which it also tried at 24 other places. Another learned potential climbed from 32 copies of the lowest tops. DFT tried 3 of the lowest paths, and a lower one may exist. Moves between sites and conformers are taken to be faster than the step. One calculator jumped between all these structures, which is the likely cause of any warning on its trajectory's energy.", "known_errors": ["Against 15 barriers of small molecules on Ru, Rh, Ir and NiAl, derived from measurements (three are those of functionals that match molecular beams, one of them RPBE), the mean absolute error was 0.41 eV (46% of the mean size) in rev-vdW-DF2, 0.50 (55%) in r²SCAN+rVV10, 0.35 (39%) in optB88-vdW and 0.16 (18%) in RPBE. On average rev-vdW-DF2 put the 7 from the gas 0.56 eV (77%) too low, the 5 splittings on the surface 0.29 eV (31%) too low and the 3 recombinations 0.28 eV (22%) too high. In rev-vdW-DF2, 29 differences between them of over 0.2 eV (0.87 on average) were 58% off, and 86% had the right sign. So rev-vdW-DF2 missed our pass mark (0.2 eV and 25%, with differences under 50% off and 85% right in sign). RPBE met it. Trends between faces are barely tested. No measured case had a halogen, a precursor or a large ligand, or was on Mo or a silicide.", "A random 162 steps were searched again on PET-MAD alone, about three times as hard and from another seed. In rev-vdW-DF2 its top was over 0.1 eV lower (about 14% of a typical barrier) in 24, and that much higher in 11. Only 10 of the lower ones were converged saddles that lead to the products, and those were at most 0.5 eV lower.", "As a test of the program alone, VASP made r²SCAN+rVV10 single points on the same structures for 1099 steps of smaller fragments without spin. Its barriers differed from our DFT code's by a mean 0.004 eV (0.6% of their mean size), and by at most 0.03."], "outcome": "The top is a saddle that was converged on DFT's forces, with a negative curvature along its mode. DFT relaxations from its two sides gave the structures before and after it. Those could stop at 0.05 eV/Å, so either may be a shelf and no true minimum.", "top_above_the_reactants_eV": {"rev-vdW-DF2": 0.12, "r²SCAN+rVV10": 0.08, "optB88-vdW": 0.1, "RPBE": 0.02, "range": "0.10 eV, of values near zero (0.04 eV without RPBE)"}, "reaction_energy_eV": {"rev-vdW-DF2": -0.12, "r²SCAN+rVV10": -0.15, "optB88-vdW": -0.06, "RPBE": -0.29, "range": "0.23 eV, 148% of their mean size (0.09 eV without RPBE)", "signs": "agree"}, "rates": {"about": "By transition-state theory, at kT/h over the highest in free energy of the top and the two sides, with no tunnelling, diffusion or count of equivalent paths. Where two fragments meet, a constant is per site, and is to be multiplied by both coverages. The adsorbate's atoms vibrate harmonically on a rigid slab, with imaginary modes and those under 50 cm⁻¹ raised to that, which understates the entropy of what is loosely bound.", "°C": [200, 300, 400], "forward": {"rev-vdW-DF2_zero_point_change_to_the_top_eV": 0.0, "rev-vdW-DF2_prefactor_over_the_top_at_300_°C_per_s": "2.2e+12", "log10_rate_constant_per_s": {"rev-vdW-DF2": [11.1, 11.3, 11.5], "r²SCAN+rVV10": [11.5, 11.7, 11.8], "optB88-vdW": [11.3, 11.5, 11.6], "RPBE": [12.2, 12.2, 12.2], "range": [1.1, 0.9, 0.7], "range_without_RPBE": [0.4, 0.4, 0.3]}}, "backward": {"rev-vdW-DF2_zero_point_change_to_the_top_eV": 0.0, "rev-vdW-DF2_prefactor_over_the_top_at_300_°C_per_s": "1.0e+12", "log10_rate_constant_per_s": {"rev-vdW-DF2": [9.5, 10.0, 10.3], "r²SCAN+rVV10": [9.6, 10.0, 10.3], "optB88-vdW": [10.3, 10.6, 10.8], "RPBE": [8.7, 9.3, 9.7], "range": [1.6, 1.3, 1.1], "range_without_RPBE": [0.8, 0.6, 0.5]}}}, "in_rev-vdW-DF2": {"apart": {"cyclo[CH(SiI2)CHCHCHCH]*": "Si to 1 Si and 1 Ti; I to 1 Si", "I*": "I to 1 Si and 1 Ti", "cyclo[CH(SiI)CHCHCHCH]*": "Si to 1 Si and 1 Ti"}, "along_the_path": {"before": {"eV_against_the_top_on_the_structures_mesh": -0.09, "parting_I1–Si2_Å": 2.66, "bonded": "I to 1 Si; Si to 1 Si and 1 Ti"}, "top": {"eV_against_the_top_on_the_structures_mesh": 0.0, "parting_I1–Si2_Å": 3.33, "bonded": "I to 1 Si; Si to 1 Si and 1 Ti"}, "after": {"eV_against_the_top_on_the_structures_mesh": -0.13, "parting_I1–Si2_Å": 4.54, "bonded": "I to 1 Si and 1 Ti; Si to 1 Si and 1 Ti"}}, "at_the_top": {"bonds_to_the_slab_Å": {"I1–Si(s)": [2.65], "Si2–Ti(s)": [2.51], "Si2–Si(s)": [2.6]}, "own_bonds_Å": {"Si2–I3": 2.54, "Si2–C4": 1.95, "C4–C6": 1.48, "C6–C8": 1.37, "C8–C10": 1.45, "C4–C12": 1.49, "C10–C12": 1.37}, "bader_charge_e": -0.52, "bader_charges_e": {"I1": -0.43, "Si2": 0.93, "I3": -0.46, "C4": -0.59, "C6": -0.06, "C8": -0.04, "C10": -0.03, "C12": -0.08}, "work_function_eV": {"clean": 4.68, "with_it": 4.77}, "d_band_centre_of_the_bonded_atoms_when_clean_eV": 1.13, "largest_move_of_a_slab_atom_Å": 0.23, "wavenumbers_cm-1": "21i 20 27 32 59 69 88 98 110 124 163 175 222 331 416 557 662 713 752 804 812 891 912 918 947 985 1019 1071 1098 1180 1270 1368 1423 1526 2982 3099 3113 3132 3137", "structure_Å": "I1 0.00 0.00 2.59; Si2 -2.18 -2.28 1.50; I3 -1.17 -4.28 2.70; C4 -3.22 -1.59 3.01; H5 -2.51 -1.66 3.85; C6 -3.80 -0.25 2.79; H7 -3.22 0.67 2.73; C8 -5.16 -0.37 2.74; H9 -5.86 0.46 2.62; C10 -5.53 -1.76 2.90; H11 -6.55 -2.14 2.89; C12 -4.40 -2.50 3.09; H13 -4.34 -3.57 3.30; Si(s) -0.92 0.20 0.11; Ti(s) -2.24 -1.81 -0.96; Si(s) -3.90 -3.55 0.03"}}, "run_times": ["a search for a fragment's poses with the learned potential PET-MAD (85 atoms): 1,108 s on 16 vCPUs (AMD EPYC).", "a search for a step's saddles with the learned potential PET-MAD (85 atoms): 1,075 s on 16 vCPUs (AMD EPYC).", "rev-vdW-DF2 search for a saddle and its ends in our DFT code, with the learned potential PET-MAD choosing the steps, 2 runs (85 atoms): 536 to 767 s each on 16 vCPUs (AMD EPYC).", "rev-vdW-DF2 relaxation of a slab in our DFT code (72 atoms): 25 s on 16 vCPUs (AMD EPYC).", "rev-vdW-DF2 single point on a slab in our DFT code, with a search for lower electronic states, 3 runs (72 to 85 atoms): 14 to 452 s each on 16 vCPUs (AMD EPYC, Intel Xeon).", "r²SCAN+rVV10 single point on a slab in our DFT code, with a search for lower electronic states, 2 runs (72 to 85 atoms): 85 to 118 s each on 16 vCPUs (AMD EPYC).", "optB88-vdW single point on a slab in our DFT code, with a search for lower electronic states, 2 runs (72 to 85 atoms): 27 to 59 s each on 16 vCPUs (AMD EPYC).", "RPBE single point on a slab in our DFT code, with a search for lower electronic states, 2 runs (72 to 85 atoms): 19 to 30 s each on 16 vCPUs (AMD EPYC).", "searches for saddles and their ends with a learned potential, and not DFT (85 atoms): 19 s on one shared H100.", "rev-vdW-DF2 force constants of an adsorbate by finite differences in our DFT code, 3 runs (85 atoms): 442 to 601 s each on 16 vCPUs (AMD EPYC)."]}